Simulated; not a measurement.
{"pair": "Kr–I", "atomic_numbers": [36, 53], "series": ["Short-range repulsion between Kr and another atom", "Short-range repulsion between I and another atom"], "about": "The energy of two neutral atoms as they're pushed together, over that of the separate atoms in the same method. It sets how an ion scatters and slows in plasma etching, sputtering and implantation. Each value is that of the lowest electronic state found with the nuclei at rest. A real collision can be too fast to stay in that state, and can eject electrons, and in a solid the neighbours change the last few eV.", "method": "All-electron calculations in PySCF, spin-unrestricted, with scalar relativity (spin-free X2C), Gaussian nuclei, density fitting and no spin–orbit coupling. The basis is Dyall's uncontracted all-electron triple-zeta one, to which we added even-tempered diffuse functions, and d and f functions in its gaps. It has no counterpoise correction. Of the functionals, r²SCAN is the main one, and only ωB97M-V has a term for dispersion.", "search": "At each distance r²SCAN searched the spins and the numbers of filled σ, π, δ and φ orbitals, in the like double-zeta basis, with real orbitals and the symmetry C2v. It moved one electron at a time, tried the neighbouring distances' configurations and orbitals, and tried opposite spins on the two atoms. The other methods ranked up to twelve of its configurations within 2 eV of its lowest, in that basis. Its own lowest few and each of theirs were then run in the triple-zeta basis, where each method gives its lowest. They all start from r²SCAN's orbitals, so they can miss a state that it puts higher or lacks, as where Hartree–Fock would part the two spins further, or slide into another of the same symmetry. No solution's stability was tested, so one may be a saddle point, and too high. For each free atom, up to eight within 2 eV were run in every method. A d-block atom was also run from every high-spin filling of its s and d orbitals, and of their hybrids. Under about 100 eV, Hartree–Fock then made a like search of its own for the pair, and gives the lower of its two results. MP2 and CCSD(T) weren't run on that search's states.", "correlated_methods": "CCSD(T) is unrestricted MP2 in the triple-zeta basis, plus the difference between CCSD(T) and MP2 in the double-zeta one, without its highest empty orbitals. For the pair it's the lowest over the configurations that are lowest in r²SCAN, ωB97M-V or MP2. A run with an amplitude over 0.6 has broken down, and isn't counted, for the pair or for an atom. CCSD(T) also needs the same Hartree–Fock determinant in both bases. So under 100 eV it isn't given where a jump in the difference between their MP2 correlation energies suggests otherwise, as at about 0.2% of points. MP2 and CCSD(T) correlate the outer 25 of the 89 electrons, and are given only at distances where a gap still lies between those and the rest. In MP2 tests of four heavy pairs that freeze shallow shells, that raised the repulsion by up to 4% at 20 to 110 eV, and by up to 16% at a few eV.", "formulas": "ZBL, Kr–C and Molière aren't calculations of this pair. They're the general screened Coulomb formulas that simulators of sputtering and implantation use, with the last two on Firsov's screening length, as in SDTrimSP's manual (Mutzke et al., report IPP 2019-02).", "numerical_checks": "A sample of 89 pairs was searched again, about twice as widely. Atoms with open d shells are the hardest to search, and there is one such atom in 39 of those pairs, and two in 14. Of the sample's 1845 distances, the second search was over 0.05 eV lower at 5 (at worst by 0.08 eV, for Mg–La at 2.2 Å, or 4% of its energy of 2.11 eV), and the first at 4 (at worst by 0.12 eV, for Br–Zr at 2 Å, or 7.1% of its energy of -1.67 eV). At 24 test geometries of 12 pairs, a much finer grid, exact integrals on the same density, and dropping fewer nearly dependent functions each moved r²SCAN's repulsion by at most 0.004 eV, and at most 0.7%.", "lab_check": "This sort of pair hasn't been checked against measurements, which we have only for pairs of noble gases. Pairs of noble gases missed our check against 26 curves of 14 pairs, which were fitted to the scattering of fast beams between 1954 and 1974, and mostly come from one review (Leonas, Sov. Phys. Usp. 15, 266 (1973)). At the middles of those curves, from 0.4 to 78 eV, r²SCAN's closest approach is off by a mean 5.4% (the mark was 5%, the signed mean is +3.7% and the worst 13%), CCSD(T)'s by 5.4% and the ZBL formula's by 9.7%. In its changes between pairs, of a mean 0.61 Å, r²SCAN is off by 21% (the mark was a third), with the right sign in 219 of the 222 over 0.1 Å.", "free_atoms_in_r²SCAN": {"Kr": {"spin": 0, "highest_filled_level_eV": -9.65}, "I": {"spin": 1, "highest_filled_level_eV": -7.0}}, "energies_eV": [{"distance_Å": 0.3, "r²SCAN": 11135.7, "LDA": 11108.0, "PBE0": 11128.8, "ωB97M-V": 11135.6, "Hartree–Fock": 11149.1, "ZBL": 11508.6, "Kr–C": 10884.4, "Molière": 11592.0}, {"distance_Å": 0.35, "r²SCAN": 7618.1, "LDA": 7594.1, "PBE0": 7613.5, "ωB97M-V": 7619.0, "Hartree–Fock": 7635.7, "ZBL": 7699.2, "Kr–C": 7266.9, "Molière": 8101.0}, {"distance_Å": 0.4, "r²SCAN": 5279.1, "LDA": 5260.0, "PBE0": 5275.4, "ωB97M-V": 5279.8, "Hartree–Fock": 5293.2, "MP2": 5289.0, "CCSD(T)": 5289.7, "ZBL": 5331.7, "Kr–C": 5010.4, "Molière": 5837.2}, {"distance_Å": 0.45, "r²SCAN": 3743.2, "LDA": 3726.8, "PBE0": 3740.7, "ωB97M-V": 3744.5, "Hartree–Fock": 3758.0, "MP2": 3752.5, "CCSD(T)": 3753.5, "ZBL": 3795.6, "Kr–C": 3545.6, "Molière": 4298.5}, {"distance_Å": 0.5, "r²SCAN": 2749.5, "LDA": 2736.0, "PBE0": 2747.5, "ωB97M-V": 2750.7, "Hartree–Fock": 2761.2, "MP2": 2757.0, "CCSD(T)": 2757.8, "ZBL": 2763.3, "Kr–C": 2563.6, "Molière": 3216.4}, {"distance_Å": 0.6, "r²SCAN": 1596.3, "LDA": 1586.1, "PBE0": 1594.7, "ωB97M-V": 1597.8, "Hartree–Fock": 1606.2, "MP2": 1601.6, "CCSD(T)": 1602.4, "ZBL": 1543.4, "Kr–C": 1411.5, "Molière": 1862.9}, {"distance_Å": 0.7, "r²SCAN": 965.5, "LDA": 957.2, "PBE0": 964.3, "ωB97M-V": 966.8, "Hartree–Fock": 974.9, "MP2": 969.9, "CCSD(T)": 970.8, "ZBL": 908.6, "Kr–C": 819.3, "Molière": 1113.2}, {"distance_Å": 0.8, "r²SCAN": 589.4, "LDA": 583.0, "PBE0": 588.6, "ωB97M-V": 590.5, "Hartree–Fock": 596.5, "MP2": 592.3, "CCSD(T)": 593.2, "ZBL": 556.2, "Kr–C": 494.4, "Molière": 679.8}, {"distance_Å": 0.9, "r²SCAN": 372.6, "LDA": 367.6, "PBE0": 372.0, "ωB97M-V": 373.5, "Hartree–Fock": 378.0, "MP2": 374.5, "CCSD(T)": 375.3, "ZBL": 351.0, "Kr–C": 306.9, "Molière": 421.9}, {"distance_Å": 1.0, "r²SCAN": 246.2, "LDA": 242.1, "PBE0": 245.7, "ωB97M-V": 247.0, "Hartree–Fock": 250.8, "MP2": 247.4, "CCSD(T)": 248.2, "ZBL": 227.3, "Kr–C": 194.6, "Molière": 265.1}, {"distance_Å": 1.1, "r²SCAN": 168.3, "LDA": 164.8, "PBE0": 167.9, "ωB97M-V": 169.0, "Hartree–Fock": 172.4, "MP2": 169.2, "CCSD(T)": 170.0, "ZBL": 150.5, "Kr–C": 125.4, "Molière": 168.3}, {"distance_Å": 1.2, "r²SCAN": 117.3, "LDA": 114.1, "PBE0": 117.0, "ωB97M-V": 117.9, "Hartree–Fock": 120.6, "MP2": 117.6, "CCSD(T)": 118.3, "ZBL": 101.6, "Kr–C": 81.8, "Molière": 107.7}, {"distance_Å": 1.3, "r²SCAN": 82.16, "LDA": 79.26, "PBE0": 81.74, "ωB97M-V": 82.55, "Hartree–Fock": 85.01, "MP2": 82.22, "CCSD(T)": 82.9, "ZBL": 69.81, "Kr–C": 53.87, "Molière": 69.45}, {"distance_Å": 1.4, "r²SCAN": 57.67, "LDA": 55.14, "PBE0": 57.29, "ωB97M-V": 58.0, "Hartree–Fock": 60.17, "MP2": 57.66, "CCSD(T)": 58.27, "ZBL": 48.77, "Kr–C": 35.75, "Molière": 45.03}, {"distance_Å": 1.5, "r²SCAN": 40.69, "LDA": 38.5, "PBE0": 40.36, "ωB97M-V": 40.98, "Hartree–Fock": 42.86, "MP2": 40.64, "CCSD(T)": 41.18, "ZBL": 34.59, "Kr–C": 23.87, "Molière": 29.35}, {"distance_Å": 1.6, "r²SCAN": 28.99, "LDA": 27.09, "PBE0": 28.7, "ωB97M-V": 29.25, "Hartree–Fock": 30.9, "MP2": 28.93, "CCSD(T)": 29.4, "ZBL": 24.86, "Kr–C": 16.02, "Molière": 19.21}, {"distance_Å": 1.8, "r²SCAN": 15.12, "LDA": 13.71, "PBE0": 14.94, "ωB97M-V": 15.37, "Hartree–Fock": 16.86, "MP2": 15.19, "CCSD(T)": 15.57, "ZBL": 13.31, "Kr–C": 7.309, "Molière": 8.328}, {"distance_Å": 2.0, "r²SCAN": 7.835, "LDA": 6.778, "PBE0": 7.725, "ωB97M-V": 8.051, "Hartree–Fock": 9.297, "MP2": 7.97, "CCSD(T)": 8.259, "ZBL": 7.414, "Kr–C": 3.379, "Molière": 3.655}, {"distance_Å": 2.2, "r²SCAN": 3.966, "LDA": 3.148, "PBE0": 3.9, "ωB97M-V": 4.13, "Hartree–Fock": 5.116, "MP2": 4.089, "CCSD(T)": 4.301, "ZBL": 4.257, "Kr–C": 1.579, "Molière": 1.62}, {"distance_Å": 2.4, "r²SCAN": 1.933, "LDA": 1.298, "PBE0": 1.905, "ωB97M-V": 2.058, "Hartree–Fock": 2.829, "MP2": 2.052, "CCSD(T)": 2.2, "ZBL": 2.502, "Kr–C": 0.744, "Molière": 0.724}, {"distance_Å": 2.6, "r²SCAN": 0.891, "LDA": 0.401, "PBE0": 0.891, "ωB97M-V": 0.983, "Hartree–Fock": 1.574, "MP2": 1.003, "CCSD(T)": 1.102, "ZBL": 1.497, "Kr–C": 0.353, "Molière": 0.326}, {"distance_Å": 2.8, "r²SCAN": 0.376, "LDA": 0.003, "PBE0": 0.394, "ωB97M-V": 0.439, "Hartree–Fock": 0.879, "MP2": 0.471, "CCSD(T)": 0.535, "ZBL": 0.907, "Kr–C": 0.168, "Molière": 0.148}, {"distance_Å": 3.0, "r²SCAN": 0.132, "LDA": -0.144, "PBE0": 0.16, "ωB97M-V": 0.17, "Hartree–Fock": 0.49, "MP2": 0.204, "CCSD(T)": 0.247, "ZBL": 0.556, "Kr–C": 0.081, "Molière": 0.067}, {"distance_Å": 3.25, "r²SCAN": 0.009, "LDA": -0.174, "PBE0": 0.04, "ωB97M-V": 0.024, "Hartree–Fock": 0.234, "MP2": 0.052, "CCSD(T)": 0.078, "ZBL": 0.304, "Kr–C": 0.032, "Molière": 0.025}, {"distance_Å": 3.5, "r²SCAN": -0.028, "LDA": -0.143, "PBE0": 0.0, "ωB97M-V": -0.025, "Hartree–Fock": 0.11, "MP2": -0.006, "CCSD(T)": 0.01, "ZBL": 0.168, "Kr–C": 0.013, "Molière": 0.01}], "closest_approach": {"about": "The turning point of a head-on collision with that energy in the centre-of-mass frame, by interpolating each method's energies.", "values": [{"energy_eV": 1, "distance_Å": {"r²SCAN": 2.571, "LDA": 2.451, "PBE0": 2.57, "ωB97M-V": 2.596, "Hartree–Fock": 2.755, "MP2": 2.601, "CCSD(T)": 2.627, "ZBL": 2.761, "Kr–C": 2.321, "Molière": 2.32}, "formulas'_errors_in_%_of_r²SCAN's_distance": {"ZBL": 7.4, "Kr–C": -9.7, "Molière": -9.8}, "of_the_methods_but_Hartree–Fock": {"spread_in_%_of_r²SCAN's_distance": 6.9, "against_ZBL": "all stop the atoms closer together"}}, {"energy_eV": 3, "distance_Å": {"r²SCAN": 2.279, "LDA": 2.212, "PBE0": 2.274, "ωB97M-V": 2.293, "Hartree–Fock": 2.38, "MP2": 2.291, "CCSD(T)": 2.308, "ZBL": 2.331, "Kr–C": 2.031, "Molière": 2.048}, "formulas'_errors_in_%_of_r²SCAN's_distance": {"ZBL": 2.3, "Kr–C": -10.9, "Molière": -10.1}, "of_the_methods_but_Hartree–Fock": {"spread_in_%_of_r²SCAN's_distance": 4.2, "against_ZBL": "all stop the atoms closer together"}}, {"energy_eV": 10, "distance_Å": {"r²SCAN": 1.926, "LDA": 1.891, "PBE0": 1.922, "ωB97M-V": 1.933, "Hartree–Fock": 1.975, "MP2": 1.93, "CCSD(T)": 1.94, "ZBL": 1.896, "Kr–C": 1.72, "Molière": 1.756}, "formulas'_errors_in_%_of_r²SCAN's_distance": {"ZBL": -1.6, "Kr–C": -10.7, "Molière": -8.8}, "of_the_methods_but_Hartree–Fock": {"spread_in_%_of_r²SCAN's_distance": 2.5, "against_ZBL": "they disagree on the sign"}}, {"energy_eV": 30, "distance_Å": {"r²SCAN": 1.59, "LDA": 1.571, "PBE0": 1.587, "ωB97M-V": 1.592, "Hartree–Fock": 1.609, "MP2": 1.589, "CCSD(T)": 1.594, "ZBL": 1.543, "Kr–C": 1.443, "Molière": 1.495}, "formulas'_errors_in_%_of_r²SCAN's_distance": {"ZBL": -3.0, "Kr–C": -9.2, "Molière": -6.0}, "of_the_methods_but_Hartree–Fock": {"spread_in_%_of_r²SCAN's_distance": 1.5, "against_ZBL": "all stop the atoms farther apart"}}, {"energy_eV": 100, "distance_Å": {"r²SCAN": 1.245, "LDA": 1.236, "PBE0": 1.244, "ωB97M-V": 1.246, "Hartree–Fock": 1.253, "MP2": 1.245, "CCSD(T)": 1.247, "ZBL": 1.204, "Kr–C": 1.153, "Molière": 1.217}, "formulas'_errors_in_%_of_r²SCAN's_distance": {"ZBL": -3.3, "Kr–C": -7.4, "Molière": -2.2}, "of_the_methods_but_Hartree–Fock": {"spread_in_%_of_r²SCAN's_distance": 0.9, "against_ZBL": "all stop the atoms farther apart"}}, {"energy_eV": 300, "distance_Å": {"r²SCAN": 0.951, "LDA": 0.948, "PBE0": 0.951, "ωB97M-V": 0.952, "Hartree–Fock": 0.955, "MP2": 0.952, "CCSD(T)": 0.953, "ZBL": 0.936, "Kr–C": 0.905, "Molière": 0.973}, "formulas'_errors_in_%_of_r²SCAN's_distance": {"ZBL": -1.6, "Kr–C": -4.9, "Molière": 2.3}, "of_the_methods_but_Hartree–Fock": {"spread_in_%_of_r²SCAN's_distance": 0.6, "against_ZBL": "all stop the atoms farther apart"}}, {"energy_eV": 1000, "distance_Å": {"r²SCAN": 0.693, "LDA": 0.691, "PBE0": 0.693, "ωB97M-V": 0.693, "Hartree–Fock": 0.695, "MP2": 0.694, "CCSD(T)": 0.694, "ZBL": 0.681, "Kr–C": 0.662, "Molière": 0.721}, "formulas'_errors_in_%_of_r²SCAN's_distance": {"ZBL": -1.7, "Kr–C": -4.4, "Molière": 4.1}, "of_the_methods_but_Hartree–Fock": {"spread_in_%_of_r²SCAN's_distance": 0.4, "against_ZBL": "all stop the atoms farther apart"}}, {"energy_eV": 3000, "distance_Å": {"r²SCAN": 0.4854, "LDA": 0.4846, "PBE0": 0.4853, "ωB97M-V": 0.4855, "Hartree–Fock": 0.4861, "MP2": 0.4858, "CCSD(T)": 0.4859, "ZBL": 0.4867, "Kr–C": 0.4754, "Molière": 0.512}, "formulas'_errors_in_%_of_r²SCAN's_distance": {"ZBL": 0.3, "Kr–C": -2.1, "Molière": 5.6}, "of_the_methods_but_Hartree–Fock": {"spread_in_%_of_r²SCAN's_distance": 0.3, "against_ZBL": "all stop the atoms closer together"}}]}, "momentum_transfer_cross_section": {"about": "The classical scattering integral of 1 − cos θ over the impact area, at that energy in the centre-of-mass frame, by our own quadrature. A calculated curve counts only where it's positive, so the pair's attraction is left out. The nuclear stopping is the energy that the moving atom loses to one at rest, integrated over the impact area, and so is that area times half its loss in a head-on collision. It's for the elements' mean masses, and leaves out electronic stopping.", "values": [{"energy_eV": 100, "area_Å²": {"r²SCAN": 5.68, "LDA": 5.59, "PBE0": 5.66, "ωB97M-V": 5.69, "Hartree–Fock": 5.76, "MP2": 5.67, "CCSD(T)": 5.7, "ZBL": 5.28, "Kr–C": 4.79, "Molière": 5.26}, "formulas'_errors_in_%_of_r²SCAN's_area": {"ZBL": -7.0, "Kr–C": -15.7, "Molière": -7.3}, "nuclear_stopping": {"Kr on I": {"energy_in_the_laboratory_eV": 166, "eV_Å²": {"r²SCAN": 452.0, "ZBL": 420.0}}, "I on Kr": {"energy_in_the_laboratory_eV": 251, "eV_Å²": {"r²SCAN": 684.0, "ZBL": 636.0}}}}, {"energy_eV": 300, "area_Å²": {"r²SCAN": 3.43, "LDA": 3.4, "PBE0": 3.42, "ωB97M-V": 3.43, "Hartree–Fock": 3.46, "MP2": 3.43, "CCSD(T)": 3.44, "ZBL": 3.26, "Kr–C": 3.04, "Molière": 3.46}, "formulas'_errors_in_%_of_r²SCAN's_area": {"ZBL": -5.0, "Kr–C": -11.4, "Molière": 1.1}, "nuclear_stopping": {"Kr on I": {"energy_in_the_laboratory_eV": 498, "eV_Å²": {"r²SCAN": 818.0, "ZBL": 777.0}}, "I on Kr": {"energy_in_the_laboratory_eV": 754, "eV_Å²": {"r²SCAN": 1240.0, "ZBL": 1180.0}}}}, {"energy_eV": 1000, "area_Å²": {"r²SCAN": 1.85, "LDA": 1.84, "PBE0": 1.85, "ωB97M-V": 1.85, "Hartree–Fock": 1.86, "MP2": 1.85, "CCSD(T)": 1.85, "ZBL": 1.79, "Kr–C": 1.69, "Molière": 1.99}, "formulas'_errors_in_%_of_r²SCAN's_area": {"ZBL": -3.1, "Kr–C": -8.6, "Molière": 7.9}, "nuclear_stopping": {"Kr on I": {"energy_in_the_laboratory_eV": 1660, "eV_Å²": {"r²SCAN": 1470.0, "ZBL": 1420.0}}, "I on Kr": {"energy_in_the_laboratory_eV": 2514, "eV_Å²": {"r²SCAN": 2220.0, "ZBL": 2150.0}}}}, {"energy_eV": 3000, "area_Å²": {"r²SCAN": 0.964, "LDA": 0.96, "PBE0": 0.963, "ωB97M-V": 0.964, "Hartree–Fock": 0.967, "MP2": 0.966, "CCSD(T)": 0.966, "ZBL": 0.951, "Kr–C": 0.905, "Molière": 1.07}, "formulas'_errors_in_%_of_r²SCAN's_area": {"ZBL": -1.3, "Kr–C": -6.2, "Molière": 10.8}, "nuclear_stopping": {"Kr on I": {"energy_in_the_laboratory_eV": 4981, "eV_Å²": {"r²SCAN": 2300.0, "ZBL": 2270.0}}, "I on Kr": {"energy_in_the_laboratory_eV": 7543, "eV_Å²": {"r²SCAN": 3480.0, "ZBL": 3440.0}}}}]}, "electronic_states": {"about": "In r²SCAN. The screening is the energy as a share of the bare nuclei's repulsion. The spin is the excess of electrons with one spin over those with the other, or 2S. Where S² is well over S(S + 1), the determinant mixes several spin states, and its spin needn't be the true ground state's. Other methods' spins are given where their lowest configuration's differs. A dipole is positive if the second atom's end is. The next configuration's energy is over the lowest's, and is given only where one that was run lies within 1 eV. It has to differ in its numbers of σ, π, δ or φ electrons, or of doubly filled orbitals.", "values": [{"distance_Å": 0.3, "screening": 0.122, "electrons": "32 σ, 38 π, 15 δ, 4 φ", "spin": 3, "S²": 3.77, "highest_filled_level_eV": -3.84, "dipole_D": -2.5, "starts_tried": 17}, {"distance_Å": 0.35, "screening": 0.097, "electrons": "32 σ, 37 π, 16 δ, 4 φ", "spin": 1, "S²": 0.76, "highest_filled_level_eV": -2.92, "dipole_D": -1.35, "spin_in_other_methods": {"Hartree–Fock": 3}, "next_configuration_eV": 0.15, "starts_tried": 18}, {"distance_Å": 0.4, "screening": 0.0769, "electrons": "34 σ, 36 π, 15 δ, 4 φ", "spin": 1, "S²": 0.75, "highest_filled_level_eV": -2.76, "dipole_D": -2.1, "next_configuration_eV": 0.71, "starts_tried": 22}, {"distance_Å": 0.45, "screening": 0.0613, "electrons": "35 σ, 36 π, 14 δ, 4 φ", "spin": 3, "S²": 3.75, "highest_filled_level_eV": -3.35, "dipole_D": 0.37, "starts_tried": 28}, {"distance_Å": 0.5, "screening": 0.05, "electrons": "35 σ, 38 π, 14 δ, 2 φ", "spin": 7, "S²": 15.75, "highest_filled_level_eV": -3.82, "dipole_D": -1.89, "spin_in_other_methods": {"LDA": 3, "PBE0": 3, "ωB97M-V": 3, "CCSD(T)": 3}, "next_configuration_eV": 0.16, "starts_tried": 29}, {"distance_Å": 0.6, "screening": 0.0349, "electrons": "36 σ, 39 π, 14 δ", "spin": 3, "S²": 3.84, "highest_filled_level_eV": -3.61, "dipole_D": -1.6, "next_configuration_eV": 0.32, "starts_tried": 18}, {"distance_Å": 0.7, "screening": 0.0246, "electrons": "36 σ, 40 π, 13 δ", "spin": 1, "S²": 0.75, "highest_filled_level_eV": -3.67, "dipole_D": -2.14, "next_configuration_eV": 0.63, "starts_tried": 18}, {"distance_Å": 0.8, "screening": 0.0172, "electrons": "36 σ, 40 π, 13 δ", "spin": 1, "S²": 0.75, "highest_filled_level_eV": -2.97, "dipole_D": -1.74, "starts_tried": 15}, {"distance_Å": 0.9, "screening": 0.0122, "electrons": "36 σ, 40 π, 13 δ", "spin": 1, "S²": 0.75, "highest_filled_level_eV": -2.61, "dipole_D": -1.64, "starts_tried": 14}, {"distance_Å": 1.0, "screening": 0.00896, "electrons": "36 σ, 40 π, 13 δ", "spin": 1, "S²": 0.75, "highest_filled_level_eV": -2.27, "dipole_D": -1.79, "starts_tried": 14}, {"distance_Å": 1.1, "screening": 0.00674, "electrons": "36 σ, 40 π, 13 δ", "spin": 1, "S²": 0.75, "highest_filled_level_eV": -1.91, "dipole_D": -1.98, "next_configuration_eV": 0.6, "starts_tried": 8}, {"distance_Å": 1.2, "screening": 0.00513, "electrons": "36 σ, 40 π, 13 δ", "spin": 1, "S²": 0.75, "highest_filled_level_eV": -1.55, "dipole_D": -2.07, "next_configuration_eV": 0.06, "starts_tried": 8}, {"distance_Å": 1.3, "screening": 0.00389, "electrons": "37 σ, 40 π, 12 δ", "spin": 1, "S²": 0.75, "highest_filled_level_eV": -2.46, "dipole_D": 0.01, "next_configuration_eV": 0.46, "starts_tried": 8}, {"distance_Å": 1.4, "screening": 0.00294, "electrons": "37 σ, 40 π, 12 δ", "spin": 1, "S²": 0.75, "highest_filled_level_eV": -2.42, "dipole_D": -0.09, "next_configuration_eV": 0.91, "starts_tried": 8}, {"distance_Å": 1.5, "screening": 0.00222, "electrons": "37 σ, 40 π, 12 δ", "spin": 1, "S²": 0.75, "highest_filled_level_eV": -2.39, "dipole_D": -0.07, "starts_tried": 8}, {"distance_Å": 1.6, "screening": 0.00169, "electrons": "37 σ, 40 π, 12 δ", "spin": 1, "S²": 0.75, "highest_filled_level_eV": -2.37, "dipole_D": 0.04, "starts_tried": 8}, {"distance_Å": 1.8, "screening": 0.000991, "electrons": "37 σ, 40 π, 12 δ", "spin": 1, "S²": 0.75, "highest_filled_level_eV": -2.4, "dipole_D": -1.34, "starts_tried": 8}, {"distance_Å": 2.0, "screening": 0.00057, "electrons": "37 σ, 40 π, 12 δ", "spin": 1, "S²": 0.75, "highest_filled_level_eV": -3.17, "dipole_D": -2.62, "starts_tried": 5}, {"distance_Å": 2.2, "screening": 0.000318, "electrons": "37 σ, 40 π, 12 δ", "spin": 1, "S²": 0.75, "highest_filled_level_eV": -4.31, "dipole_D": -2.61, "starts_tried": 6}, {"distance_Å": 2.4, "screening": 0.000169, "electrons": "37 σ, 40 π, 12 δ", "spin": 1, "S²": 0.75, "highest_filled_level_eV": -5.38, "dipole_D": -2.34, "starts_tried": 6}, {"distance_Å": 2.6, "screening": 8.43e-05, "electrons": "37 σ, 40 π, 12 δ", "spin": 1, "S²": 0.75, "highest_filled_level_eV": -6.24, "dipole_D": -2.01, "starts_tried": 6}, {"distance_Å": 2.8, "screening": 3.83e-05, "electrons": "37 σ, 40 π, 12 δ", "spin": 1, "S²": 0.75, "highest_filled_level_eV": -6.6, "dipole_D": -1.65, "next_configuration_eV": 0.93, "starts_tried": 6}, {"distance_Å": 3.0, "screening": 1.45e-05, "electrons": "37 σ, 40 π, 12 δ", "spin": 1, "S²": 0.75, "highest_filled_level_eV": -6.7, "dipole_D": -1.28, "next_configuration_eV": 0.58, "starts_tried": 6}, {"distance_Å": 3.25, "screening": 1.01e-06, "electrons": "37 σ, 40 π, 12 δ", "spin": 1, "S²": 0.75, "highest_filled_level_eV": -6.8, "dipole_D": -0.89, "next_configuration_eV": 0.31, "starts_tried": 6}, {"distance_Å": 3.5, "screening": -3.54e-06, "electrons": "37 σ, 40 π, 12 δ", "spin": 1, "S²": 0.75, "highest_filled_level_eV": -6.88, "dipole_D": -0.59, "next_configuration_eV": 0.16, "starts_tried": 6}]}, "convergence_with_the_basis": [{"distance_Å": 0.5, "r²SCAN_eV": {"double_zeta": 2778.8, "triple_zeta": 2749.5, "quadruple_zeta": 2742.3}, "triple_over_quadruple_in_%": 0.3}, {"distance_Å": 1.0, "r²SCAN_eV": {"double_zeta": 248.0, "triple_zeta": 246.2, "quadruple_zeta": 245.4}, "triple_over_quadruple_in_%": 0.3}, {"distance_Å": 1.6, "r²SCAN_eV": {"double_zeta": 29.21, "triple_zeta": 28.99, "quadruple_zeta": 28.86}, "triple_over_quadruple_in_%": 0.4}, {"distance_Å": 2.2, "r²SCAN_eV": {"double_zeta": 4.004, "triple_zeta": 3.966, "quadruple_zeta": 3.935}, "triple_over_quadruple_in_%": 0.8}], "against_VASP": {"about": "How close VASP's PAW files can come. These are other runs than those above: r²SCAN without spin and with Fermi smearing of 0.3 eV, for the pair and its atoms, so that both codes treat spin and occupations alike. The values are free energies. VASP had its PBE-made files, a cubic box of 11 Å and the stated cutoff. Its error is against PySCF with all electrons, and includes those of its frozen cores, its overlapping spheres, its cutoff and its box, and that of PySCF's basis. The box's reached 3.5% in tests with Cs, at 3 eV. VASP's error is given as a percentage only where the all-electron repulsion is over 3 eV. A null is a run that didn't converge or finish, as VASP's may not where its spheres overlap far.", "values": [{"distance_Å": 1.0, "all_electrons_eV": 246.4, "VASP_eV": {"Kr and I at 400 eV": 234.1, "Kr_GW and I_sv_GW at 900 eV": 210.9}, "error_in_%": {"Kr and I at 400 eV": -5.0, "Kr_GW and I_sv_GW at 900 eV": -14.4}}, {"distance_Å": 1.1, "all_electrons_eV": 168.4, "VASP_eV": {"Kr and I at 400 eV": 169.8, "Kr_GW and I_sv_GW at 900 eV": 150.3}, "error_in_%": {"Kr and I at 400 eV": 0.8, "Kr_GW and I_sv_GW at 900 eV": -10.8}}, {"distance_Å": 1.2, "all_electrons_eV": 117.3, "VASP_eV": {"Kr and I at 400 eV": 120.5, "Kr_GW and I_sv_GW at 900 eV": 110.3}, "error_in_%": {"Kr and I at 400 eV": 2.7, "Kr_GW and I_sv_GW at 900 eV": -6.0}}, {"distance_Å": 1.3, "all_electrons_eV": 82.28, "VASP_eV": {"Kr and I at 400 eV": 84.27, "Kr_GW and I_sv_GW at 900 eV": 80.94}, "error_in_%": {"Kr and I at 400 eV": 2.4, "Kr_GW and I_sv_GW at 900 eV": -1.6}}, {"distance_Å": 1.4, "all_electrons_eV": 57.87, "VASP_eV": {"Kr and I at 400 eV": 58.74, "Kr_GW and I_sv_GW at 900 eV": 58.55}, "error_in_%": {"Kr and I at 400 eV": 1.5, "Kr_GW and I_sv_GW at 900 eV": 1.2}}, {"distance_Å": 1.5, "all_electrons_eV": 40.91, "VASP_eV": {"Kr and I at 400 eV": 41.22, "Kr_GW and I_sv_GW at 900 eV": 41.79}, "error_in_%": {"Kr and I at 400 eV": 0.8, "Kr_GW and I_sv_GW at 900 eV": 2.2}}, {"distance_Å": 1.6, "all_electrons_eV": 29.2, "VASP_eV": {"Kr and I at 400 eV": 29.31, "Kr_GW and I_sv_GW at 900 eV": 29.72}, "error_in_%": {"Kr and I at 400 eV": 0.4, "Kr_GW and I_sv_GW at 900 eV": 1.8}}, {"distance_Å": 1.8, "all_electrons_eV": 15.37, "VASP_eV": {"Kr and I at 400 eV": 15.42, "Kr_GW and I_sv_GW at 900 eV": 15.39}, "error_in_%": {"Kr and I at 400 eV": 0.4, "Kr_GW and I_sv_GW at 900 eV": 0.2}}, {"distance_Å": 2.0, "all_electrons_eV": 8.135, "VASP_eV": {"Kr and I at 400 eV": 8.167, "Kr_GW and I_sv_GW at 900 eV": 8.114}, "error_in_%": {"Kr and I at 400 eV": 0.4, "Kr_GW and I_sv_GW at 900 eV": -0.3}}, {"distance_Å": 2.2, "all_electrons_eV": 4.286, "VASP_eV": {"Kr and I at 400 eV": 4.298, "Kr_GW and I_sv_GW at 900 eV": 4.266}, "error_in_%": {"Kr and I at 400 eV": 0.3, "Kr_GW and I_sv_GW at 900 eV": -0.5}}, {"distance_Å": 2.4, "all_electrons_eV": 2.275, "VASP_eV": {"Kr and I at 400 eV": 2.283, "Kr_GW and I_sv_GW at 900 eV": 2.262}}]}, "run_times": ["a free atom's levels in PySCF, in r²SCAN and then Hartree–Fock, to choose its frozen core, 2 runs (1 atoms): 3 to 10 s each on 16 vCPUs (AMD EPYC, Intel Xeon).", "all-electron runs of a free atom in PySCF: a search of its configurations in r²SCAN, and then LDA, PBE0, ωB97M-V, Hartree–Fock, MP2 and CCSD(T), 2 runs (1 atoms): 44 to 57 s each on 16 vCPUs (AMD EPYC, Intel Xeon).", "all-electron runs of the pair at each distance in PySCF: a search of its configurations in r²SCAN, and then LDA, PBE0, ωB97M-V, Hartree–Fock, MP2 and CCSD(T) (2 atoms): 5,487 s on 32 vCPUs (Intel Xeon).", "a search of the pair's configurations, in all-electron Hartree–Fock in PySCF (2 atoms): 880 s on 16 vCPUs (AMD EPYC).", "all-electron r²SCAN single points without spin in PySCF, of the pair and its atoms (2 atoms): 105 s on 16 vCPUs (AMD EPYC)."]}